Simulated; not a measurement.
{"formula": "SrPt2S4", "space_group": "P2_1/m", "property": "electronic permittivity and Born charges", "method": {"name": "HSE06 perturbation theory, with the ions held, on the structure from r²SCAN", "program": "dft", "known_error": "In our tests of HSE06 on 19 crystals without moments, the electronic permittivity was typically 2% from the measured one, and at worst 35% too low."}, "notes": ["The indices and the reflectance, at normal incidence, hold well below the gap and above the vibrations, and the polarisability is by Clausius and Mossotti's relation. A single permittivity is a mean over directions, and the single index and the reflectance follow from the mean electronic permittivity. The principal indices are listed lowest first, and the birefringence is their spread.", "Tensors have x along a and y in the plane of a and b, and a Born tensor is that of the atom at its site's listed position, with a row for each direction of the field. An element's sites are numbered in the structure's order.", "The structure's stability wasn't tested in HSE06.", "The values leave out spin–orbit coupling.", "The remaining notes are on the crystal's structure and ground state.", "The gap in r²SCAN is typically 20 to 30% too narrow, by our tests."], "caution": "Some of these results are doubtful; see the notes after them.", "values": {"electronic_permittivity": 7.54, "refractive_index": 2.75, "principal_refractive_indices": [2.525, 2.816, 2.883], "birefringence": 0.358, "reflectance_below_the_gap": 0.217, "electronic_polarisability_Å3_per_formula_unit": 24.7, "electronic_permittivity_tensor": [[8.26, 0, 0.32], [0, 7.93, 0], [0.32, 0, 6.43]], "born_charges_e": [{"site": "Sr", "mean": 2.92, "tensor": [[2.75, 0, -0.17], [0, 2.55, 0], [-0.15, 0, 3.44]]}, {"site": "Pt1", "mean": -0.5, "tensor": [[0.16, -0.06, -0.27], [-0.07, -0.8, -0.5], [0.05, -0.64, -0.87]]}, {"site": "Pt2", "mean": 0.25, "tensor": [[-0.16, 0, -0.52], [0, 1.65, 0], [-0.62, 0, -0.75]]}, {"site": "S1", "mean": 0.29, "tensor": [[0.84, 0, 0.71], [0, -0.24, 0], [1.15, 0, 0.27]]}, {"site": "S2", "mean": -1.52, "tensor": [[-1.83, 0, 0], [0, -1.52, 0], [-0.34, 0, -1.21]]}, {"site": "S3", "mean": -0.72, "tensor": [[-0.89, 0.34, 0.13], [0.3, -0.82, -0.39], [-0.05, -0.23, -0.45]]}]}, "structure": {"cell": {"a": 6.748, "b": 6.879, "c": 6.829, "beta": 107.94}, "sites": [["Sr", "2e", 0.294, 0.25, 0.5018], ["Pt", "2a", 0, 0, 0], ["Pt", "2e", 0.5105, 0.25, 0.0013], ["S", "2e", 0.0232, 0.25, 0.7789], ["S", "2e", 0.7966, 0.25, 0.4902], ["S", "4f", 0.3602, 0.0075, 0.1449]], "relaxed_in": "r²SCAN", "starting_structure": "a guess, made by putting other elements into a known structure and scaling its cell"}, "ground_state": {"method": "r²SCAN", "program": "dft", "energy_above_hull_meV_per_atom": 80, "magnetic_order": "none"}, "notes_on_the_results": {"notes": ["Those differ slightly, which adds to the error of any difference between the runs, and can by itself fail a check.", "The field's first k-mesh was too coarse, so HSE06's response is from a finer one.", "Where the gap without exact exchange is narrow or closed, as it is here, HSE06's electronic permittivity can be far off."]}, "run_times": {"this_property": ["HSE06 single point (14 atoms, 16 k-points): 21 s on 16 vCPUs (Intel Xeon).", "HSE06 DFPT permittivity and Born charges with their ground state (14 atoms, 16 k-points): 12 min on 16 vCPUs (Intel Xeon).", "r²SCAN DFPT permittivity and Born charges with their ground state (14 atoms, 16 k-points): 91 s on 16 vCPUs (Intel Xeon).", "r²SCAN DFPT permittivity and Born charges with their ground state (14 atoms, 48 k-points, further k-points of its own for the field's response): 62 s on 16 vCPUs (Intel Xeon).", "HSE06 DFPT permittivity and Born charges with their ground state (14 atoms, 60 k-points, further k-points of its own for the field's response): 3.5 min on 32 vCPUs (Intel Xeon).", "Together these used 5.9 vCPU-hours."]}}